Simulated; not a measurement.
{"formula": "Sr2VMoO6", "space_group": "Pmmm", "property": "effective masses", "method": {"name": "r²SCAN+U without spin–orbit coupling or phonons, as the bare bands' conductivity masses, averaged over each edge's carriers at 300 K", "program": "Our DFT code and BoltzTraP2 26.3.1", "known_error": "Our tests don't cover masses that fail their checks, or that are from a gap under 0.1 eV."}, "notes": ["Values are capped at 50 mₑ. A heavier mass is only rough, and the interpolation's noise can make it far too light.", "These masses can depend strongly on the U, and with the same U two codes differed by a quarter in one of our tests. Real carriers in such a crystal may hop as small polarons, which are left out.", "The remaining notes are on the crystal's structure and ground state.", "In r²SCAN+U, our DFT code puts Mo₂O₃, of which our lists have no measured sample, 0.2 eV per Mo below a mixture of Mo and MoO₂, with the metal at its fitted energy. VASP, whose U acts on other orbitals, puts it 0.1 eV above. So the energy of a reaction in which trivalent Mo changes its valence is unsure by a few tenths of an eV per Mo, which can bear on the energy above the hull.", "The gap in r²SCAN+U may be too narrow, but a U on Mo or W can also open a gap in a crystal that is really a metal.", "r²SCAN+U can choose the wrong magnetic order, or give one to a crystal that really has none."], "caution": "Some of these results are doubtful; see the notes after them.", "structure": {"cell": {"a": 3.966, "b": 7.803, "c": 7.911}, "sites": [["Sr", "4u", 0, 0.2441, 0.2472], ["V", "1b", 0.5, 0, 0], ["V", "1h", 0.5, 0.5, 0.5], ["Mo", "1d", 0.5, 0, 0.5], ["Mo", "1f", 0.5, 0.5, 0], ["O", "1a", 0, 0, 0], ["O", "1c", 0, 0, 0.5], ["O", "1e", 0, 0.5, 0], ["O", "1g", 0, 0.5, 0.5], ["O", "2o", 0.5, 0.2376, 0], ["O", "2p", 0.5, 0.2423, 0.5], ["O", "2s", 0.5, 0, 0.2485], ["O", "2t", 0.5, 0.5, 0.2495]], "relaxed_in": "r²SCAN+U (U = 1 eV on V and 2.7 eV on Mo)", "starting_structure": "a calculated one from the Materials Project"}, "values": {"electron_mass_mₑ": null, "hole_mass_mₑ": null}, "ground_state": {"method": "r²SCAN+U", "program": "our DFT code", "energy_above_hull_meV_per_atom": 25, "magnetic_order": "antiferromagnetic"}, "notes_on_the_results": {"notes": ["Carrier masses, by BoltzTraP2 on our DFT code's bands in r²SCAN+U without spin–orbit coupling, whose gap is 0.07 eV. They are averaged over the carriers in all of a band edge's valleys at 300 K, with one relaxation time. The figures in these notes are only a guide, and aren't given as values.", "Electrons: 0.45 mₑ along a, 0.46 along c and 520 along b, with a harmonic mean of 0.68. Their density-of-states mass, with all bands and valleys, is 1.65 mₑ. At the edge's own wavevector, the next band of its spin lies 0.68 eV higher. Among the states within 0.1 eV of the edge, that vertical distance falls to about 0.58 eV.", "Holes: 1.32 mₑ along c, 1.34 along a and 47.5 along b, with a harmonic mean of 1.97. Their density-of-states mass, with all bands and valleys, is 3.61 mₑ. At the edge's own wavevector, the next band of its spin lies 0.73 eV lower. Among the states within 0.1 eV of the edge, that vertical distance falls to about 0.05 eV.", "The magnetic cell is twice as large as the crystal's primitive cell. That folds the bands, so the next band can be the same one, brought from another wavevector.", "With a gap under 0.1 eV the masses are unsure, since a slight error in the levels could close it, or change a light mass greatly.", "The remaining notes are on the crystal's structure and ground state.", "Another structure of this formula, one built by analogy with a form of Sr₂MnMoO₆, in space group I4/m, lies 17 meV per atom below the crystal.", "The lowest calculated mixture of competing phases rests on the fitted energy of Mo, with which that metal's compounds are usually off by 0.1 eV for each of its atoms, and seldom by over 0.3. Alloys and other metal-rich compounds of Mo are left out in r²SCAN+U, and one of them might lower the mixture."]}, "run_times": {"this_property": ["Our DFT code, r²SCAN+U single point with band energies, 7 runs (40 atoms, 200 k-points, spin-polarised): from 54 s (bands at 1 k-point) to 3.7 min (bands at 320 k-points) on 16 vCPUs (AMD EPYC), summing to 19 min.", "BoltzTraP2, band interpolation and Boltzmann transport (40 atoms, 10 bands, 645 irreducible k-points): 10 s on 4 vCPUs (AMD EPYC).", "Together these used 5.1 vCPU-hours."]}}